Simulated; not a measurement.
{"formula": "Al4Sb3As", "space_group": "P-43m", "property": "Bader charges", "method": {"name": "r²SCAN+rVV10, with Bader's analysis of the density", "program": "our DFT code", "known_error": "In our tests on over 100 crystals, our DFT code's and VASP's mean charges of an element differed by 0.01 e in the median, and by about 0.3 e at most, in perchlorates, where our DFT code's match a calculation with all the electrons."}, "notes": ["A Bader charge is not an oxidation state: in a salt it's usually smaller, and in an alloy it also counts how the atoms share the space.", "Our own script averages the atoms' charges, and gives any maximum of the density on a bond between two like atoms of a non-metal or metalloid to those atoms.", "The values leave out spin–orbit coupling.", "The remaining notes are on the crystal's structure and ground state.", "Without spin–orbit coupling, a narrow gap in r²SCAN+rVV10 of a compound of Sb, Te, Hg or Tl can be too wide as well as too narrow.", "With spin–orbit coupling a gap in r²SCAN+rVV10 is usually too narrow, so it needn't be nearer the real one than the gap without."], "structure": {"cell": {"a": 6.035}, "sites": [["Al", "4e", 0.2402, 0.2402, 0.2402], ["Sb", "3c", 0, 0.5, 0.5], ["As", "1a", 0, 0, 0]], "relaxed_in": "r²SCAN+rVV10", "starting_structure": "an ordered model of a disordered alloy, made by putting other elements into a structure from the Materials Project or the Crystallography Open Database and relaxing it with the learned potential PET-OMat"}, "values": {"mean_charges_e": {"Al": 1.88, "Sb": -1.84, "As": -2.0}, "mean_basin_volumes_Å3": {"Al": 9.4, "Sb": 47.2, "As": 40.8}}, "ground_state": {"method": "r²SCAN+rVV10", "program": "our DFT code", "energy_above_hull_meV_per_atom": 25, "magnetic_order": "none"}, "run_times": {"this_property": ["Our DFT code, r²SCAN+rVV10 single point with Bader charges (8 atoms, 256 k-points): 17 s on 4 vCPUs (AMD EPYC)."]}}